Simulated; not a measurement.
{"formula": "EuIrGe3", "space_group": "I4mm", "property": "the elastic constants, and the bulk, shear and Young's moduli", "method": {"name": "small strains, starting from the crystal as relaxed in optB86b-vdW", "program": "VASP 6.6.1", "run_in": "optB86b-vdW", "as_run": ["VASP strained the relaxed crystal, in optB86b-vdW."], "in_general": "The cell is strained slightly along each independent direction, its atoms are relaxed, and the elastic constants are read from the stresses, in the ground state's own method and magnetic order. The moduli are Hill's means for a dense polycrystal at 0 K. They say how a perfect crystal gives at first, and nothing of when it yields or breaks. Our DFT code, VASP or ABINIT gives the forces and stresses, and our own scripts fit the constants to them. Outside our DFT code they also relax the atoms, and they correct VASP's stress for its cutoff."}, "notes": ["VASP strained the relaxed crystal, in optB86b-vdW."], "structure": {"cell": {"a": 4.429, "c": 10.034}, "sites": [["Eu", "2a", 0, 0, 0], ["Ir", "2a", 0, 0, 0.3472], ["Ge", "2a", 0, 0, 0.5848], ["Ge", "4b", 0, 0.5, 0.242]], "relaxed_in": "optB86b-vdW", "starting_structure": "a calculated one from the Materials Project"}, "values": {"bulk_modulus_in_GPa": null, "shear_modulus_in_GPa": null, "Young's_modulus_in_GPa": null}, "notes_on_the_results": {"notes": ["Stiffness: no result. A strained cell's calculation didn't finish."]}, "run_times": {"this_calculation": ["The learned potential PET-OMat, finite-difference Hessian to precondition DFT's relaxation, 5 runs (10 atoms): 9 to 11 s each on 4 vCPUs (AMD EPYC), summing to 47 s.", "VASP, optB86b-vdW relaxation in a fixed cell for the elastic constants, 4 runs (10 atoms, 11×11×11 k-mesh, spin-polarised, 3 steps): 2.4 to 3.1 h each on 16 vCPUs, summing to 11 h.", "VASP, optB86b-vdW relaxation in a fixed cell for the elastic constants, unfinished (10 atoms, 11×11×11 k-mesh, spin-polarised): 6.0 h on 16 vCPUs (AMD EPYC).", "Together these used 275 vCPU-hours."]}}